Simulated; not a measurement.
{"formula": "KLiThS3", "space_group": "Cmcm", "property": "Bader charges", "method": {"name": "r²SCAN+rVV10, with Bader's analysis of the density", "program": "our DFT code", "known_error": "In our tests on over 100 crystals, our DFT code's and VASP's mean charges of an element differed by 0.01 e in the median, and by about 0.3 e at most, in perchlorates, where our DFT code's match a calculation with all the electrons."}, "notes": ["Sites are numbered by element in the order of the structure's list, and are given only where an element's atoms differ by 0.05 e or more.", "A Bader charge is not an oxidation state: in a salt it's usually smaller, and in an alloy it also counts how the atoms share the space.", "Our own script averages the atoms' charges, and gives any maximum of the density on a bond between two like atoms of a non-metal or metalloid to those atoms.", "The values leave out spin–orbit coupling.", "The remaining notes are on the crystal's structure and ground state.", "The gap in r²SCAN+rVV10 is typically 20 to 30% too narrow, by our tests."], "structure": {"cell": {"a": 4.178, "b": 13.432, "c": 10.776}, "sites": [["K", "4c", 0, 0.2586, 0.25], ["Li", "4c", 0, 0.5362, 0.25], ["Th", "4a", 0, 0, 0], ["S", "4c", 0, 0.9413, 0.25], ["S", "8f", 0, 0.3721, 0.5608]], "relaxed_in": "r²SCAN+rVV10", "starting_structure": "a calculated one from the Open Quantum Materials Database"}, "values": {"mean_charges_e": {"K": 0.84, "Li": 0.87, "Th": 2.36, "S": -1.35}, "charges_of_unlike_sites_e": {"S1": -1.4, "S2": -1.33}, "mean_basin_volumes_Å3": {"K": 21.7, "Li": 3.4, "Th": 21.0, "S": 35.1}}, "ground_state": {"method": "r²SCAN+rVV10", "program": "our DFT code", "energy_above_hull_meV_per_atom": 16, "magnetic_order": "none"}, "run_times": {"this_property": ["Our DFT code, r²SCAN+rVV10 single point with Bader charges (12 atoms, 144 k-points): 36 s on 4 vCPUs (Intel Xeon)."]}}